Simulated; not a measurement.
{"formula": "TlNdS2", "space_group": "R-3m", "property": "point defect", "of": {"defect": "Pb on Tl's site"}, "method": {"name": "r²SCAN+rVV10 supercell at one k-point, searched from several starting structures in PBEsol, corrected for its size, and set against HSE06's band edges", "program": "VASP 6.6.1, with our DFT code for the band edges and the permittivity, and pydefect 0.10.1 for the correction"}, "notes": ["Charges from +1 to −1 were calculated, in a supercell of 48 atoms whose images lie 11.4 Å apart. There, at one mean-value k-point, away from Γ, VASP relaxed eleven defect structures with PBEsol, and then, with r²SCAN+rVV10, the best at each charge that the defect held. A relaxation stops, often at its first step in the second functional, once it is predicted to gain under 4 meV more in the first or 8 meV in the second, and that gain is counted. One that runs out of steps may have up to 50 meV left. The size correction (after Kumagai and Oba) uses a static permittivity of 20 to 27 by axis.", "Spin–orbit coupling is left out, and could move a level in the 6p shell of Pb by half an eV or more, though hardly one in its 6s shell.", "Only the nearest neighbours are listed, so longer bonds may be left out.", "The remaining notes are on the crystal's structure and ground state.", "Nd is calculated as trivalent, with its 4f electrons held in the core, so their moment and levels are left out. Its PAW file is pslibrary's, regenerated with an added f projector that was set by agreement with VASP.", "The gap in r²SCAN+rVV10 is typically 20 to 30% too narrow, by our tests.", "The ground state's values with spin–orbit coupling are our DFT code's without it, plus the changes that VASP finds in r²SCAN, since our DFT code can't add it with our PAW files that hold 4f electrons in the core."], "caution": "Some of these results are doubtful; see the notes after them.", "structure": {"cell": {"a": 4.145, "c": 22.288}, "sites": [["Tl", "3a", 0, 0, 0], ["Nd", "3b", 0, 0, 0.5], ["S", "6c", 0, 0, 0.2358]], "relaxed_in": "r²SCAN+rVV10", "starting_structure": "a calculated one from the Materials Project"}, "values": {"host_band_gap_eV": 2.16, "stable_charges": null, "transition_levels": [{"charges": "+1/0", "above_valence_band_eV": null, "below_conduction_band_eV": null}, {"charges": "0/-1", "above_valence_band_eV": null, "below_conduction_band_eV": null}], "formation_energy_with_fermi_level_at_valence_band_top_eV": {"+1": -0.48, "0": null, "-1": 3.06}, "formation_energy_with_fermi_level_in_mid_gap_eV": null, "growth_for_these_energies": {"favours_the_defect": "most", "chemical_potentials_from_elements_at_0_K_eV": {"Pb": -0.02, "Tl": -0.02}, "in_equilibrium_with": ["solid Nd₂S₃ from the Materials Project", "solid PbS from the Materials Project", "solid Tl₄Pb₅ from Alexandria"]}, "unpaired_electrons": {"+1": 0, "0": 1, "-1": 0}}, "ground_state": {"method": "r²SCAN+rVV10", "program": "our DFT code", "energy_above_hull_meV_per_atom": 0, "magnetic_order_without_4f_moments": "none"}, "notes_on_the_results": {"notes": ["Aligned by the mean electrostatic potential, HSE06's valence-band top lies 0.19 eV below r²SCAN+rVV10's, and its conduction-band bottom 0.20 eV above r²SCAN+rVV10's, whose gap is 1.76 eV with the supercell's settings. These values leave out spin–orbit coupling, which hardly changes the ground state's gap. The 4f electrons of Nd are held in the core, so any band edge, level or trapping that they would bring is left out. Unless it is said below, a deep level stays put while those edges move, so its depth changes by that edge's shift.", "At a charge of +1, it has 6 S at 3.01 to 3.17 Å, where Tl had 6 S at 3.23 Å. At a charge of −1, it has 3 S at 2.87 to 3.04 Å and 2 Tl at 3.40 Å, where Tl had 6 S at 3.23 Å (of which 3 S are now 3.80 to 3.86 Å away), and lies 0.9 Å off the site. At a charge of 0 the defect has the localised electron. 47% of its orbital is on one Pb, with 6% on one S nearby. The Pb's 6 bonds to S, of 3.01 to 3.17 Å, change by between −0.15 and +0.54 Å. The Pb moves 0.57 Å relative to those neighbours.", "The following capture's numbers are only for information, and aren't settled, since the energy of one of its two charges isn't. At a charge of 0 the defect can capture a hole from the valence-band top, which frees 1.73 eV. The atoms then move, by 10.3 amu^½ Å in mass-weighted distance, and give 0.77 eV to phonons, so the emission peaks at 0.97 eV. Of that relaxation, 0.18 eV is the correction for the cell's size, mostly for the ions' polarisation beyond it. The motion and its forces are only those within the cell. By the forces that set off that motion, the phonons' mean energy is 17 meV, and so the Huang–Rhys factor is 45. That makes the band 0.27 eV wide at half its height in the cold, and 0.48 eV at 300 K. The two states' parabolas cross 0.31 eV up, which is the classical barrier to capture without light. Any error in HSE06's gap passes into these energies.", "At a charge of 0 the electron is loosely trapped. In our tests such ones came out up to 1.1 eV deeper than in HSE06, so that charge's energy and levels aren't settled. That charge may be the lowest in mid-gap, so the energy there isn't settled.", "These numbers aren't settled, and are only for information. The charges that came out stable are +1, 0 and −1. With the Fermi level at the valence-band top, the formation energy came out at 1.25 eV at a charge of 0. A localised carrier's energy is from an orbital of the distorted cell without it, and moves with its band edge from r²SCAN to HSE06. Counted from the valence-band top, the runs put the level (+1/0) at 1.73 eV and the level (0/−1) at 1.80 eV. In mid-gap the formation energy came out at 0.60 eV.", "With the Fermi level less than 0.48 eV above the valence-band top its energy is below zero, so it would form until it had pushed the Fermi level back."], "on_the_method": {"known_error": "Twenty donors' levels were 0.15 eV from measured ones on average, but the seven deeper than 0.1 eV were 0.4 off and the worst 1.4; formation energies were 0.5 eV off for Schottky and Frenkel pairs, nearly all in halides, and a like calculation of neutral oxygen vacancies was 0.8 eV off."}}, "run_times": {"this_property": ["Our DFT code, r²SCAN single point, 2 runs (4 atoms): 5 s (100 k-points) and 6 s (392 k-points) on 4 vCPUs (AMD EPYC).", "Our DFT code, r²SCAN single point with band energies, 3 runs (4 atoms): from 6 s (100 k-points, bands at 42 k-points) to 8 s (100 k-points, bands at 68 k-points) on 4 vCPUs (AMD EPYC), summing to 20 s.", "Our DFT code, HSE06 single point with band energies, 2 runs (4 atoms, 100 k-points): 2.1 min (bands at 1 k-point) and 2.5 min (bands at 3 k-points) on 16 vCPUs (AMD EPYC).", "Our DFT code, r²SCAN DFPT Γ-point phonons, permittivity and Born charges with their ground state (4 atoms, 196 k-points, 256-point k-mesh for the field's response in a reduced basis, 1,920-point k-mesh for the sum of the electric susceptibility): 4.1 min on 4 vCPUs (AMD EPYC).", "pydefect, finite-size charge corrections, 13 runs: 2 to 3 s each on 4 vCPUs (AMD EPYC), summing to 31 s.", "Its runs, timed or not, include those on the perfect crystal, and any on an element, but not those behind its hull of competing phases."]}}